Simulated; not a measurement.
{"material": "amorphous Ta₈₈Si₁₂ oxide", "family": "amorphous high-κ oxides", "design": {"base": "Ta", "second": "Si", "second_percent": 12, "third": null, "third_percent": 0, "fourth": null, "fourth_percent": 0, "nitrogen": 0}, "nominal_atomic_percent": {"O": 70.93, "Si": 3.49, "Ta": 25.58}, "method": "The learned potential PET-MAD-S 1.6 cooled 6 melts of about 102 atoms (starting temperature 4200 to 4500 K) at 92 to 99 K/ps, with its pressure corrected to DFT's, to 45% of their starting temperature, and then to 300 K in a few ps. r²SCAN+rVV10 then relaxed each glass's atoms and volume at 0 K. Springs kept the hot anions from pairing. So fast a quench leaves more disorder than a real glass has, and the composition may really crystallise or unmix. VASP then calculated the cells in r²SCAN+rVV10 at one k-point, without spin. A cell counts as relaxed if no force is over 0.15 eV/Å. A learned potential proposes how the ions follow a strain or a field, and directions in which it slides are pinned. That can leave one cell's modulus a fifth too high. The moduli are Voigt's averages, an upper bound. Neighbours are counted within 1.32 times the cation's usual distance to its three nearest anions, and their means are over the cations. The mean bond length averages each kind of bond's median. The formation energy is from the elements' crystals and molecules, whose runs had their own cutoff and k-meshes, with no correction. The electrons' responses are plain r²SCAN's. The spectrum is of independent electrons on a finer mesh, with the empty bands raised by HSE06's shift. Tauc's line is fitted where α is 30,000 to 200,000 per cm, and no gap is given where it ends well below the cells' lowest transitions. The index is at 633 nm, from ε∞ in a finite field, with that spectrum's dispersion.", "check_against_measurements": {"summary": "Against measurements on dense films and bulk glasses of oxides and oxynitrides, this method's mean error, and its root-mean-square error in a change, were: density 1% low and 5% (45 cases); Young's modulus 18% low and 21% (29 cases); index 1% high and 3% (34 cases); dielectric constant κ 3% low and 37% (76 cases); Tauc gap 13% low and 23% (31 cases, and 1 with no value). Over amorphous materials of all sorts, they were 1% high and 2% for 50 bond lengths, and 1% high and 13% for 53 coordination numbers. No formation energy or thermal conductivity was compared.", "properties": {"density": {"bar": "met", "least_change_taken_as_resolved": "12%"}, "Young's modulus": {"bar": "missed, with an error in a change of 21% (23% among films), against a bar of 11% and 64% for predicting no change", "least_change_taken_as_resolved": "26%"}, "refractive index": {"bar": "missed, with an error in a change of 4.1% among films, against a bar of 3.5% and 19% for predicting no change", "least_change_taken_as_resolved": "7%"}, "dielectric constant κ": {"bar": "missed, with an error in a change of 37% (45% among films), against a bar of 15% and 90% for predicting no change", "least_change_taken_as_resolved": "57%"}, "Tauc gap": {"bar": "missed, with an error in a change of 23%, against a bar of 9% and 39% for predicting no change", "least_change_taken_as_resolved": "26%"}, "mean bond length": {"bar": "missed, with an error in a change of 2.7% among films, against a bar of 2% and 22% for predicting no change", "least_change_taken_as_resolved": "4%"}, "mean coordination number": {"bar": "missed, with an error in a change of 13% (15% among films), against a bar of 10% and 69% for predicting no change", "least_change_taken_as_resolved": "17%"}}}, "density_g_per_cm3": {"mean": 6.818, "standard_error": 0.067, "cells": 6}, "youngs_modulus_gpa": {"mean": 85.378, "standard_error": 4.418, "cells": 6}, "refractive_index": {"mean": 2.039, "standard_error": 0.008, "cells": 4}, "static_dielectric_constant": {"mean": 16.171, "standard_error": 0.286, "cells": 4}, "tauc_gap_ev": {"mean": 4.742, "standard_error": 0.026, "cells": 4}, "mean_coordination": {"mean": 5.322, "standard_error": 0.055, "cells": 6}, "mean_bond_length_angstrom": {"mean": 1.918, "standard_error": 0.005, "cells": 6}, "formation_energy_ev_per_atom": {"mean": -3.011, "standard_error": 0.003, "cells": 6}, "reuss_lower_bound_on_youngs_modulus_gpa": 75.248, "neighbours": {"O": {"Si": {"number": 0.194, "median_distance_angstrom": 1.623}, "Ta": {"number": 1.986, "median_distance_angstrom": 1.947}}, "Si": {"O": {"number": 4.0, "median_distance_angstrom": 1.623}}, "Ta": {"O": {"number": 5.5, "median_distance_angstrom": 1.947}}}, "spectrum": {"note": "Near and below the gap it includes the defect states that so fast a quench leaves.", "photon_energy_ev": [3.7, 4.2, 4.7, 5.2, 5.7, 6.2, 6.7, 7.2, 7.7], "epsilon_2": [0.0, 0.0, 0.014, 0.674, 2.711, 4.503, 5.133, 5.056, 4.609]}, "notes_on_the_results": {"remarks": ["HSE06's highest filled and lowest empty levels at Γ, which may be a defect's, lie 4.78, 4.79, 4.77, 4.90 eV apart in the cells. It puts the six levels on each side of the gap 1.06 eV further apart, on average, than r²SCAN does.", "Tauc's line is fitted to the cells' mean r²SCAN spectrum of independent electrons, raised by that much, where α is 30,000 to 200,000 cm⁻¹. α first reaches 10,000 cm⁻¹ at 4.90 eV and 100,000 cm⁻¹ at 5.30 eV.", "The cells' own indices are 2.051, 2.025, 2.027, 2.054, and those cells' mean density is 6.899 g/cm³."]}, "run_times": ["melt and quench on the learned potential PET-MAD-S 1.6, 3 runs (100 atoms): 4,510 to 5,282 s each on 4 vCPUs (AMD EPYC, Intel Xeon).", "r²SCAN+rVV10 relaxation in VASP, 6 runs (100 to 103 atoms): 357 to 2,614 s each on 16 vCPUs (AMD EPYC, Intel Xeon).", "r²SCAN response to a field in VASP, 4 runs (100 to 103 atoms): 1,114 to 2,013 s each on 16 vCPUs (AMD EPYC, Intel Xeon).", "r²SCAN response to a field in VASP (again, by damped steps, as the Born charges had missed their sum rule), 2 runs (100 atoms): 4,191 to 5,110 s each on 16 vCPUs (AMD EPYC).", "r²SCAN+rVV10 force constants in VASP, 4 runs (100 to 103 atoms): 669 to 755 s each on 16 vCPUs (AMD EPYC).", "r²SCAN+rVV10 elastic constants in VASP, 6 runs (100 to 103 atoms): 776 to 1,667 s each on 16 vCPUs (AMD EPYC, Intel Xeon).", "HSE06 levels in VASP, 4 runs (100 to 103 atoms): 207 to 348 s each on 16 vCPUs (AMD EPYC, Intel Xeon).", "r²SCAN optical spectrum in VASP, 4 runs (100 to 103 atoms): 574 to 977 s each on 16 vCPUs (AMD EPYC, Intel Xeon).", "melt and quench on the learned potential PET-MAD-S 1.6 (with VASP's single points, to correct its pressure), 3 runs (103 atoms): 5,629 to 8,581 s each on 4 vCPUs (AMD EPYC)."]}